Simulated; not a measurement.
{"formula": "Ba3TiMoO8", "space_group": "R3m", "property": "piezoelectric response", "method": {"name": "r²SCAN, from the Berry phases and stresses of strained cells, the Born charges and the vibrations at Γ, at 0 K", "program": "dft", "known_error": "In our tests of r²SCAN on three crystals like wurtzite, d₃₃ was 2 to 20% from the measured one, and a soft crystal's coefficients, or those whose electrons' and atoms' parts largely cancel, can be much further off."}, "notes": ["The remaining notes are on the crystal's structure and ground state.", "In a wide-gap oxide of Ti, V, Nb, Ta, Mo or W, the gap in r²SCAN is typically 0 to 15% below the measured edge of absorption, by our tests."], "values": {"largest_longitudinal_e_C_per_m2": null, "largest_longitudinal_d_pC_per_N": null, "largest_shear_d_pC_per_N": null, "size_of_hydrostatic_d_pC_per_N": null, "largest_longitudinal_g_mV_m_per_N": null, "largest_thickness_coupling_k2_percent": null, "largest_shear_thickness_coupling_k2_percent": null, "largest_clamped_film_e31f_C_per_m2": null, "largest_harvesting_figure_GPa": null, "e_C_per_m2": null, "d_pC_per_N": null}, "structure": {"cell": {"a": 5.944, "c": 21.41}, "sites": [["Ba", "3a", 0, 0, 0], ["Ba", "3a", 0, 0, 0.1879], ["Ba", "3a", 0, 0, 0.4036], ["Ti", "3a", 0, 0, 0.7929], ["Mo", "3a", 0, 0, 0.6058], ["O", "3a", 0, 0, 0.5238], ["O", "3a", 0, 0, 0.8774], ["O", "9b", 0.1649, 0.8351, 0.7623], ["O", "9b", 0.1705, 0.8295, 0.2991]], "relaxed_in": "r²SCAN", "starting_structure": "a calculated one from the Alexandria database"}, "ground_state": {"method": "r²SCAN", "program": "dft", "energy_above_hull_meV_per_atom": 21, "magnetic_order": "none"}, "notes_on_the_results": {"notes": ["No reliable coefficients were found. A vibration at Γ is imaginary, at 90i cm⁻¹, so in r²SCAN the crystal would distort, unless zero-point motion or heat holds it. The response to a strain is given only at a minimum. That vibration's kinetic energy is 100% O. Moving the atoms along the vibration at 90i cm⁻¹ would lower the space group to R3."]}, "run_times": {"this_property": ["r²SCAN DFPT Γ-point phonons, permittivity and Born charges with their ground state (13 atoms, 50 k-points, further k-points of its own for the field's response): 22 s on 16 vCPUs (AMD EPYC)."]}}